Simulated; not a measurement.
{"formula": "SiC", "space_group": "P6_3mc", "property": "spontaneous polarisation and its reversal", "method": {"name": "r²SCAN, with a search for a non-polar structure from which the Berry phase could be followed, at 0 K", "program": "Our DFT code, with our own scripts for that search"}, "notes": ["The reference was relaxed with its symmetry held, and is given with its own axes, origin and order of sites.", "The remaining notes are on the crystal's structure and ground state.", "The gap in r²SCAN is typically 20 to 30% too narrow, by our tests."], "caution": "Some of these results are doubtful; see the notes after them.", "values": {"spontaneous_polarisation_μC_per_cm2": null, "switching_barrier_upper_bound_meV_per_atom": null, "polar_well_depth_upper_bound_meV_per_atom": null, "ideal_switching_field_upper_bound_MV_per_cm": null, "reference_energy_above_the_crystal_meV_per_atom": 485, "reference_structure": {"space_group": "P6_3/mmc", "cell": {"a": 3.137, "c": 4.932}, "sites": [["Si", "2c", "1/3", "2/3", 0.25], ["C", "2d", "1/3", "2/3", 0.75]]}}, "structure": {"cell": {"a": 3.075, "c": 5.048}, "sites": [["Si", "2b", "1/3", "2/3", 0], ["C", "2b", "1/3", "2/3", 0.3758]], "relaxed_in": "r²SCAN", "starting_structure": "a measured one from the Crystallography Open Database"}, "ground_state": {"method": "r²SCAN", "program": "our DFT code", "energy_above_hull_meV_per_atom": 0, "magnetic_order": "none"}, "notes_on_the_results": {"notes": ["No polarisation or barrier is given. The reference is a non-polar structure halfway to the reversed crystal, but it has no gap, or one under 0.15 eV, in r²SCAN (whose gaps are usually too narrow). Routes that move the atoms far, as a large turn of a group does, or that shear the cell much, as sliding layers do, aren't tried.", "Another reference, in space group Fm-3m, lies 820 meV per atom above the crystal. It gives no polarisation, since it has no gap, or one under 0.15 eV, in r²SCAN (whose gaps are usually too narrow).", "The reference lies so high that it says little of how firmly the crystal is polar, and no depth is given for the polar well.", "The remaining notes are on the crystal's structure and ground state.", "Another structure of this formula is level with the crystal within the error of its estimate. The estimate rests on a stored DFT result in VASP's r²SCAN, shifted by a fit to the scale of our DFT code's r²SCAN. Only the shift depends on a structure that a learned potential relaxed."], "on_the_method": {"known_error": "In our tests on eight crystals a second program repeated the reference's energy within about 4 meV per atom, but those references all had sound paths to their crystals, and lay less than 200 meV per atom above them."}}, "run_times": {"this_property": ["The learned potential PET-OMat, screening of polarisation-switching paths (4 atoms, 2 paths): 10 s on 4 vCPUs (AMD EPYC).", "Our DFT code, r²SCAN relaxation, 4 runs (4 atoms): from 3 s (1,152 k-points, 4 steps) to 13 s (216 k-points, 18 steps) on 4 vCPUs (AMD EPYC), summing to 31 s.", "Our DFT code, r²SCAN relaxation, 2 runs (4 atoms, 6 steps): 6 s (6,174 k-points) and 9 s (6,358 k-points) on 16 vCPUs (AMD EPYC).", "Together these used 6.7 vCPU-minutes."]}}